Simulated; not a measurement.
{"formula": "C9H16N2O4S", "space_group": "P2_1", "property": "electric field gradients and quadrupole couplings", "method": {"name": "r²SCAN+rVV10", "program": "dft", "known_error": "In our tests on 74 crystals, 83 quadrupole couplings of various elements lay typically 10% from the measured ones, and within 25% four times in five, though small ones can be far off."}, "notes": ["The gradients are for atoms at rest. Vzz is the tensor's principal value of largest size. A coupling is the size of eQVzz/h, for the isotope's tabulated quadrupole moment Q (Stone, IAEA, INDC(NDS)-0833, 2021). A site's number counts its element's sites in the structure's order.", "Our tests had no ²H, and no ¹⁴N in a molecule. Where water or a CH₃, NH₃ or NH₄ group turns, a measured coupling is an average, and can be far smaller.", "The remaining notes are on the crystal's structure and ground state.", "In a crystal of molecules, the gap in r²SCAN+rVV10 was typically 35 to 45% narrower than by G₀W₀ in our tests."], "caution": "Some of these results are doubtful; see the notes after them.", "structure": {"cell": {"a": 5.327, "b": 9.46, "c": 10.517, "beta": 91.77}, "sites": [["C", "2a", 0.0003, 0, 0.2596], ["C", "2a", 0.1923, 0.9409, 0.5362], ["C", "2a", 0.2582, 0.1923, 0.8679], ["C", "2a", 0.2684, 0.9569, 0.2964], ["C", "2a", 0.3013, 0.0675, 0.7799], ["C", "2a", 0.3319, 0.1653, 0.443], ["C", "2a", 0.3528, 0.16, 0.0036], ["C", "2a", 0.3468, 0.0041, 0.4303], ["C", "2a", 0.3599, 0.6587, 0.9866], ["H", "2a", 0.0342, 0.612, 0.7215], ["H", "2a", 0.0096, 0.8998, 0.5041], ["H", "2a", 0.0412, 0.4824, 0.8413], ["H", "2a", 0.0567, 0.2128, 0.8712], ["H", "2a", 0.0516, 0.2642, 0.0837], ["H", "2a", 0.1351, 0.4389, 0.6873], ["H", "2a", 0.2333, 0.9687, 0.8208], ["H", "2a", 0.2797, 0.0572, 0.0316], ["H", "2a", 0.2896, 0.8423, 0.2895], ["H", "2a", 0.3029, 0.3698, 0.0646], ["H", "2a", 0.3129, 0.2515, 0.1828], ["H", "2a", 0.2931, 0.8613, 0.5927], ["H", "2a", 0.3506, 0.2872, 0.8329], ["H", "2a", 0.402, 0.004, 0.2316], ["H", "2a", 0.4555, 0.4771, 0.5505], ["H", "2a", 0.4972, 0.0544, 0.7544], ["O", "2a", 0.1364, 0.6064, 0.341], ["O", "2a", 0.2561, 0.7676, 0.9402], ["O", "2a", 0.252, 0.5517, 0.0286], ["O", "2a", 0.3956, 0.245, 0.357], ["N", "2a", 0.2487, 0.2137, 0.5564], ["N", "2a", 0.2503, 0.2681, 0.0902], ["S", "2a", 0.1281, 0.0892, 0.6344]], "relaxed_in": "r²SCAN+rVV10", "starting_structure": "a measured one from the Crystallography Open Database"}, "values": {"sites": {"C1": {"Vzz_1e21_V_per_m2": 0.71, "asymmetry": 0.46}, "C2": {"Vzz_1e21_V_per_m2": 2.83, "asymmetry": 0.41}, "C3": {"Vzz_1e21_V_per_m2": -1.35, "asymmetry": 0.95}, "C4": {"Vzz_1e21_V_per_m2": 0.92, "asymmetry": 0.88}, "C5": {"Vzz_1e21_V_per_m2": 2.67, "asymmetry": 0.41}, "C6": {"Vzz_1e21_V_per_m2": 3.94, "asymmetry": 0.42}, "C7": {"Vzz_1e21_V_per_m2": 3.3, "asymmetry": 0.26}, "C8": {"Vzz_1e21_V_per_m2": 1.18, "asymmetry": 0.76}, "C9": {"Vzz_1e21_V_per_m2": 3.63, "asymmetry": 0.17}, "H1": {"Vzz_1e21_V_per_m2": 2.77, "asymmetry": 0.02, "isotope": "2H", "quadrupole_coupling_size_MHz": 0.191, "highest_NQR_line_MHz": 0.145}, "H2": {"Vzz_1e21_V_per_m2": 2.6, "asymmetry": 0.04, "isotope": "2H", "quadrupole_coupling_size_MHz": 0.18, "highest_NQR_line_MHz": 0.136}, "H3": {"Vzz_1e21_V_per_m2": 2.74, "asymmetry": 0.02, "isotope": "2H", "quadrupole_coupling_size_MHz": 0.189, "highest_NQR_line_MHz": 0.143}, "H4": {"Vzz_1e21_V_per_m2": 2.65, "asymmetry": 0.06, "isotope": "2H", "quadrupole_coupling_size_MHz": 0.183, "highest_NQR_line_MHz": 0.14}, "H5": {"Vzz_1e21_V_per_m2": 1.88, "asymmetry": 0.06, "isotope": "2H", "quadrupole_coupling_size_MHz": 0.13, "highest_NQR_line_MHz": 0.099}, "H6": {"Vzz_1e21_V_per_m2": 2.76, "asymmetry": 0.02, "isotope": "2H", "quadrupole_coupling_size_MHz": 0.191, "highest_NQR_line_MHz": 0.144}, "H7": {"Vzz_1e21_V_per_m2": 2.57, "asymmetry": 0.06, "isotope": "2H", "quadrupole_coupling_size_MHz": 0.178, "highest_NQR_line_MHz": 0.136}, "H8": {"Vzz_1e21_V_per_m2": 2.64, "asymmetry": 0.07, "isotope": "2H", "quadrupole_coupling_size_MHz": 0.182, "highest_NQR_line_MHz": 0.14}, "H9": {"Vzz_1e21_V_per_m2": 2.7, "asymmetry": 0.02, "isotope": "2H", "quadrupole_coupling_size_MHz": 0.187, "highest_NQR_line_MHz": 0.141}, "H10": {"Vzz_1e21_V_per_m2": 2.49, "asymmetry": 0.07, "isotope": "2H", "quadrupole_coupling_size_MHz": 0.172, "highest_NQR_line_MHz": 0.133}, "H11": {"Vzz_1e21_V_per_m2": 2.76, "asymmetry": 0.05, "isotope": "2H", "quadrupole_coupling_size_MHz": 0.191, "highest_NQR_line_MHz": 0.146}, "H12": {"Vzz_1e21_V_per_m2": 2.58, "asymmetry": 0.05, "isotope": "2H", "quadrupole_coupling_size_MHz": 0.178, "highest_NQR_line_MHz": 0.136}, "H13": {"Vzz_1e21_V_per_m2": 2.71, "asymmetry": 0.04, "isotope": "2H", "quadrupole_coupling_size_MHz": 0.187, "highest_NQR_line_MHz": 0.142}, "H14": {"Vzz_1e21_V_per_m2": 2.75, "asymmetry": 0.04, "isotope": "2H", "quadrupole_coupling_size_MHz": 0.19, "highest_NQR_line_MHz": 0.144}, "H15": {"Vzz_1e21_V_per_m2": 2.66, "asymmetry": 0.03, "isotope": "2H", "quadrupole_coupling_size_MHz": 0.184, "highest_NQR_line_MHz": 0.139}, "H16": {"Vzz_1e21_V_per_m2": 2.59, "asymmetry": 0.03, "isotope": "2H", "quadrupole_coupling_size_MHz": 0.179, "highest_NQR_line_MHz": 0.136}, "O1": {"Vzz_1e21_V_per_m2": 13.2, "asymmetry": 0.14, "isotope": "17O", "quadrupole_coupling_size_MHz": 8.19, "highest_NQR_line_MHz": 2.45}, "O2": {"Vzz_1e21_V_per_m2": -12.3, "asymmetry": 0.55, "isotope": "17O", "quadrupole_coupling_size_MHz": 7.64, "highest_NQR_line_MHz": 2.18}, "O3": {"Vzz_1e21_V_per_m2": -13.0, "asymmetry": 0.48, "isotope": "17O", "quadrupole_coupling_size_MHz": 8.06, "highest_NQR_line_MHz": 2.32}, "O4": {"Vzz_1e21_V_per_m2": -14.3, "asymmetry": 0.29, "isotope": "17O", "quadrupole_coupling_size_MHz": 8.86, "highest_NQR_line_MHz": 2.61}, "N1": {"Vzz_1e21_V_per_m2": 6.77, "asymmetry": 0.27, "Vzz_axis": "at 44° to its shortest bond (to C)", "isotope": "14N", "quadrupole_coupling_size_MHz": 3.34, "highest_NQR_line_MHz": 2.73}, "N2": {"Vzz_1e21_V_per_m2": 2.79, "asymmetry": 0.54, "Vzz_axis": "towards a neighbouring C", "isotope": "14N", "quadrupole_coupling_size_MHz": 1.38, "highest_NQR_line_MHz": 1.22}, "S": {"Vzz_1e21_V_per_m2": -3.63, "asymmetry": 0.26, "isotope": "33S", "quadrupole_coupling_size_MHz": 6.08, "highest_NQR_line_MHz": 3.08}}}, "ground_state": {"method": "r²SCAN+rVV10", "program": "dft", "energy_above_hull_meV_per_atom": 172, "magnetic_order": "none"}, "notes_on_the_results": {"notes": ["By Löwdin's projections, N1's p orbital along the axis of Vzz holds 1.12 electrons, and the two across it 1.51 each on average; N2's p orbital along the axis of Vzz holds 1.26 electrons, and the two across it 1.42 each on average. These counts move charge from anions to cations, so they compare only between sites with like neighbours, and to about 0.03 electron. In our tests such counts followed large changes of a gradient, but not always those of about 10%.", "Where the asymmetry is near 1, Vzz's sign and axis say little."]}, "run_times": {"this_property": ["r²SCAN+rVV10 single point with electric field gradients (64 atoms, 72 k-points): 18 s on 16 vCPUs (AMD EPYC).", "r²SCAN+rVV10 single point (64 atoms, 72 k-points): 33 s on 16 vCPUs (AMD EPYC).", "Together these used 14 vCPU-minutes."]}}